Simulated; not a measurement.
{"formula": "CoFeS2", "space_group": "Aem2", "property": "refractive index and optical absorption", "method": {"name": "r²SCAN+rVV10 by independent particles, moved to HSE06's gap, without excitons, local fields, phonons or spin–orbit coupling", "program": "dft", "known_error": "We have no test on magnets, and in our tests on 54 other crystals with direct gaps over 1.2 eV, it missed the refractive index measured below the gap by 3% on average."}, "notes": ["HSE06 can open a false gap in a magnetic chalcogenide, pnictide or intermetallic compound of V, Cr, Fe, Co or Ni that is really a metal, or make a real gap far too wide: in one of our tests three times the measured one.", "The onsets share the error of HSE06's gap. In our tests on 44 magnetic insulators of 3d metals, HSE06 missed the measured gap, mostly an edge of absorption, by 0.7 eV on average, and was usually too wide.", "The remaining notes are on the crystal's structure and ground state.", "r²SCAN's large moments can open a gap in a chalcogenide or pnictide of Fe, Co or Ni that is really a metal, as FeSe is, though a real gap may also be over twice as wide.", "r²SCAN+rVV10 can choose the wrong magnetic order, or give one to a crystal that really has none."], "caution": "Some of these results are doubtful; see the notes after them.", "values": {"refractive_index_at_long_wavelengths": 3.26, "electronic_permittivity": 10.6, "refractive_index_at_589_nm": 3.95, "refractive_index_at_589_nm_by_polarisation": {"along a": 4.58, "along b": 4.6, "along c": 2.69}, "birefringence_at_long_wavelengths": 1.234, "birefringence_at_589_nm": 1.914, "abbe_number": null, "onset_of_direct_absorption_at_1_per_μm_eV": 1.9, "onset_above_band_gap_eV": 0.0, "onset_of_direct_absorption_at_10_per_μm_eV": 1.92, "direct_absorption_at_589_nm_per_μm": 34, "efficiency_of_an_ideal_solar_cell_0.5_μm_thick_by_direct_absorption_percent": 24.9}, "structure": {"cell": {"a": 3.65, "b": 7.683, "c": 10.077}, "sites": [["Co", "4a", 0, 0, 0], ["Fe", "4c", 0.4898, 0.25, 0.0198], ["S", "4b", 0.5, 0, 0.1389], ["S", "4c", 0.017, 0.25, 0.3834]], "relaxed_in": "r²SCAN+rVV10", "starting_structure": "a calculated one from the Alexandria database"}, "ground_state": {"method": "r²SCAN+rVV10", "program": "dft", "energy_above_hull_meV_per_atom": 65, "magnetic_order": "antiferromagnetic"}, "notes_on_the_results": {"notes": ["Every transition is moved up by 1.08 eV, which makes the least direct gap 1.90 eV, as in HSE06. That is also its band gap.", "The transition across r²SCAN+rVV10's least direct gap is weak: its Kane energy 2|p|²/m is 0.13 eV, as a mean over polarisations (0.00 along a, 0.39 along b and 0.01 along c). No transition at that point up to 3.0 eV higher has a mean Kane energy of 1 eV. But absorption is strong just above that gap, so the transition across the least direct gap doesn't describe the edge.", "Up to 9 eV, the mean ε₂, smoothed, has a peak of 14 at 2.8 eV.", "Light of 589 nm lies above the direct gap, so the index there is the real part of a complex one, which we haven't tested and which can change fast with the wavelength. The mean index doesn't rise from 656 nm to 486, where it is 5.05 and 3.53, so it has no Abbe number.", "Sunlight (AM1.5G) offers 17.0 mA/cm² above the band gap of 1.90 eV, of which a film 500 nm thick on a mirror, with no reflection at its front, absorbs 16.9. With only the radiative loss of a perfect absorber with that gap, a film's efficiency would be 24.9%. That is as uncertain as the absorption near the edge.", "The shift exceeds the gap that it corrects, so the strength of the absorption near the edge is uncertain. Where that absorption is strong, the index is uncertain too, even at long wavelengths. In a magnet one shift for all transitions is crude, and those within an ion's own shell, which colour many such crystals, are missing. Local fields would lower the index and the absorption most for light polarised perpendicular to its layers. In our tests on four layered semiconductors, that index less the one within the layers was 0.2 to 0.6 too high, so a large birefringence may be half the real one, and a small one many times too small or of the wrong sign.", "The remaining notes are on the crystal's structure and ground state.", "The crystal's relaxation began in space group P-4m2 with 4 atoms in the primitive cell, and didn't keep that symmetry."]}, "run_times": {"this_property": ["HSE06 single point with band energies (16 atoms, 36 k-points, bands at 11 k-points, spin-polarised): 1.9 min on 16 vCPUs (AMD EPYC).", "r²SCAN+rVV10 single point with independent-particle optics, 2 runs (16 atoms, 144 k-points, spin-polarised): 65 s (1 k-point for the optics, 62 empty bands) and 9.5 min (97 empty bands) on 16 vCPUs (AMD EPYC).", "Together these used 3.3 vCPU-hours."]}}